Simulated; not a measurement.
{"formula": "CuVO3", "space_group": "Im-3", "property": "electric field gradients and quadrupole couplings", "method": {"name": "r²SCAN", "program": "dft", "known_error": "In our tests on 74 crystals, none a known magnet or with a U, 83 quadrupole couplings lay typically 10% from the measured ones, but small ones can be far off, and in four salts with nearly degenerate d orbitals Fe's Mössbauer splittings were mostly 1.6 to 3 times too large."}, "notes": ["The gradients are for atoms at rest. Vzz is the tensor's principal value of largest size. A coupling is the size of eQVzz/h, for the isotope's tabulated quadrupole moment Q (Stone, IAEA, INDC(NDS)-0833, 2021). A site's number counts its element's sites in the structure's order.", "The gradients are those of the magnetic state, whose order, uneven filling of the orbitals or slight distortion can give a site a gradient or an asymmetry that the structure's symmetry forbids. Where it makes a site's atoms differ, the largest is given. An NQR line leaves out the hyperfine field of that order, which would split it.", "The remaining notes are on the crystal's structure and ground state.", "A real form can lie above another if it is made at high pressure or temperature. DFT can also misrank two forms, as r²SCAN puts rutile above anatase, and hcp Co above bcc.", "r²SCAN binds monovalent Cu in oxides too weakly against divalent Cu and the metal, by about 0.1 eV for each Cu atom in our test against measurement. So it makes Cu₂O unstable against CuO and Cu, though the real one is stable.", "Without a U, r²SCAN can turn an insulating oxide or halide with moments into a metal.", "r²SCAN can give a metal moments that are too large, or that the real one lacks, and can choose the wrong order."], "caution": "Some of these results are doubtful; see the notes after them.", "structure": {"cell": {"a": 7.217}, "sites": [["Cu", "2a", 0, 0, 0], ["Cu", "6b", 0, 0.5, 0.5], ["V", "8c", 0.25, 0.25, 0.25], ["O", "24g", 0, 0.1847, 0.3023]], "relaxed_in": "r²SCAN", "starting_structure": "a calculated one from the Materials Project"}, "values": {"sites": {"Cu1": {"Vzz_1e21_V_per_m2": 0.0}, "Cu2": {"Vzz_1e21_V_per_m2": -5.25, "asymmetry": 0.02, "Vzz_axis": "along ⟨100⟩", "isotope": "63Cu", "quadrupole_coupling_size_MHz": 27.9, "highest_NQR_line_MHz": 14.0}, "V": {"Vzz_1e21_V_per_m2": 1.73, "asymmetry": 0.0, "isotope": "51V", "quadrupole_coupling_size_MHz": 2.17, "highest_NQR_line_MHz": 0.466}, "O": {"Vzz_1e21_V_per_m2": -2.61, "asymmetry": 0.4, "isotope": "17O", "quadrupole_coupling_size_MHz": 1.61, "highest_NQR_line_MHz": 0.47}}}, "ground_state": {"method": "r²SCAN", "program": "dft", "energy_above_hull_meV_per_atom": 75, "magnetic_order": "ferrimagnetic"}, "notes_on_the_results": {"notes": ["By Löwdin's projections, Cu2's d orbitals hold 9.39 electrons, and dxy + dx²−y² − (dxz + dyz)/2 − dz² is −0.48, with z along the axis of Vzz. These counts move charge from anions to cations, so they compare only between sites with like neighbours, and to about 0.03 electron. A positive imbalance makes Vzz more positive, but uneven p orbitals, which aren't counted, often outweigh it.", "At V and O, a coarser mesh of k-points may change the gradient by up to a quarter, or by 0.04 × 10²¹ V/m² where it is small.", "The remaining notes are on the crystal's structure and ground state.", "The crystal lies 75 meV per atom above another structure of this formula, one from the Materials Project in space group R-3."]}, "run_times": {"this_property": ["r²SCAN single point with electric field gradients, 2 runs (20 atoms, spin-polarised): 35 s (8×8×8 k-mesh) and 38 s (10×10×10 k-mesh) on 16 vCPUs (Intel Xeon).", "r²SCAN single point (20 atoms, 8×8×8 k-mesh, spin-polarised): 27 s on 16 vCPUs (Intel Xeon).", "Together these used 27 vCPU-minutes."]}}